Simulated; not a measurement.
{"formula": "FeAlF5", "space_group": "Immm", "property": "band gap", "method": {"name": "HSE06, without phonons or spin–orbit coupling", "program": "dft", "known_error": "In our tests on 44 magnetic insulators of 3d metals, HSE06 missed the measured gap, mostly an edge of absorption, by 0.7 eV on average, and was usually too wide."}, "notes": ["Whether the gap is direct is judged in the zone of the magnetic cell, which is twice as large as the crystal's primitive cell and folds its bands.", "Excitations within a partly filled d shell can absorb light far below this gap.", "The remaining notes are on the crystal's structure and ground state.", "r²SCAN+U can choose the wrong magnetic order, or give one to a crystal that really has none."], "values": {"band_gap_eV": 4.61, "gap_type": "indirect, but nearly direct", "least_direct_gap_eV": 4.62, "sizes_of_the_largest_moments_within_atomic_spheres_μB": {"Fe": 3.43}}, "structure": {"cell": {"a": 3.563, "b": 6.206, "c": 7.476}, "sites": [["Fe", "2a", 0, 0, 0], ["Al", "2c", 0.5, 0.5, 0], ["F", "2d", 0.5, 0, 0.5], ["F", "4h", 0, 0.2926, 0.5], ["F", "4i", 0, 0, 0.2605]], "relaxed_in": "r²SCAN+U (U = 2.5 eV on Fe)", "starting_structure": "a measured one from the Crystallography Open Database"}, "ground_state": {"method": "r²SCAN+U", "program": "dft", "energy_above_hull_meV_per_atom": 15, "band_gap_eV": 3.81, "magnetic_order": "antiferromagnetic"}, "run_times": {"this_property": ["HSE06 single point with band energies (14 atoms, 32 k-points, bands at 1 k-point, spin-polarised): 41 s on 16 vCPUs (AMD EPYC)."]}}